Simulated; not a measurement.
{"formula": "NdPt2Ge2", "space_group": "I4/mmm", "property": "optical response and colour of a metal", "method": {"name": "r²SCAN", "program": "our DFT code", "known_error": "In our tests on 21 metals, its reflectance near 633 nm missed the measured one by 4 percentage points in the median, but by 19 to 28 in copper, TiN and AuAl₂, and in an earlier test by 38 in VN."}, "notes": ["The spectrum is that of independent particles, without local fields or spin–orbit coupling. The free electrons' damping isn't calculated, but taken as 0.1 eV. The transitions between bands are smeared by 0.1 eV, and their lifetimes, which would smooth peaks and dips, are left out.", "A reflectance is a flat surface's at normal incidence, and the colour is that of its mirror reflection in daylight. They and ε are means over polarisations. The film is free-standing and has that mean ε, and the sunlight is AM1.5G. The sphere is far smaller than the wavelength, and a value for a range is a mean over photon energy.", "The 4f electrons of Nd are held in the core, so every transition from or to them is missing.", "The lowest plasmon is taken as the first energy at which ε₁ rises through zero with an ε₂ under 2, or under 5 if that zero is sharp. The strongest peak of energy loss can lie far higher. Over 8 eV ε₁ often grazes zero, so the plasmon can be many eV wide, and another zero could have counted. Its energy hasn't been tested against measurement.", "The remaining notes are on the crystal's structure and ground state.", "A real form can lie above another if it is made at high pressure or temperature. DFT can also misrank two forms, as r²SCAN puts rutile above anatase, and hcp Co above bcc.", "Nd is calculated as trivalent, with its 4f electrons held in the core, so their moment and levels are left out. Its PAW file is pslibrary's, regenerated with an added f projector that was set by agreement with VASP.", "The ground state's values with spin–orbit coupling are our DFT code's without it, plus the changes that VASP finds in r²SCAN, since our DFT code can't add it with our PAW files that hold 4f electrons in the core."], "structure": {"cell": {"a": 4.369, "c": 10.006}, "sites": [["Nd", "2a", 0, 0, 0], ["Pt", "4d", 0, 0.5, 0.25], ["Ge", "4e", 0, 0, 0.375]], "relaxed_in": "r²SCAN", "starting_structure": "a calculated one from the Materials Project"}, "values": {"unscreened_plasma_energy_of_free_electrons_eV": 5.24, "least_unscreened_plasma_energy_over_polarisations_eV": 4.76, "polarisation_of_plasmon_and_onset": "along c", "lowest_plasmon_eV": 14.67, "interband_onset_eV": null, "reflectance_percent": {"450 nm": 39, "550 nm": 44, "633 nm": 48, "650 nm": 50}, "permittivity_at_633_nm": {"ε1": -1.7, "ε2": 8.6}, "interband_ε2": {"0.5 eV": 50, "0.75 eV": 42, "1 eV": 27, "1.25 eV": 17, "1.5 eV": 15, "2 eV": 8.3, "3 eV": 10, "5 eV": 9.0}, "plasmonic_quality_−ε1/ε2_at_633_nm": 0.19, "colour_CIELAB": {"L*": 73, "a*": 1, "b*": 6, "C*": 6}, "sunlight_absorbed_by_an_opaque_piece_percent": 41, "daylight_through_a_10_nm_film_percent": 41, "width_of_hyperbolic_range_eV": 0.0, "absorption_of_a_small_sphere_in_water_um2_per_um3": {"400 to 700 nm": 22, "700 to 1350 nm": 6.4}, "mean_interband_ε2_from_800_to_2500_nm": 29}, "ground_state": {"method": "r²SCAN", "program": "our DFT code", "energy_above_hull_meV_per_atom": 101, "magnetic_order_without_4f_moments": "none"}, "notes_on_the_results": {"notes": ["The free electrons' plasma energy is 5.24 eV (4.8 across c and 6.1 along c). The plasmon is given for light polarised along c, where the crystal conducts best. That polarisation's ε₁ first rises through zero at 2.72 eV, but with an ε₂ of 5.4 that is too damped to count as a plasmon. The lowest zero that is sharp, or has little loss, is the plasmon at 14.67 eV.", "Up to 8 eV, the mean ε₂ of the transitions between bands has a local peak of 11 at 2.4 eV. For light polarised along c, the ε₂ of the transitions between bands is already over 1 at 0.3 eV, the lowest energy that is looked at, so no onset is given. A clear window, in which it stays under 1 just above the plasmon, is looked for only where the plasmon lies under 5 eV.", "At 633 nm, by axis, ε is 1.5 + 9.4i across c and −8.0 + 7.0i along c. Depending on the polarisation, it reflects 38% across c and 67% along c, a contrast of 29 points.", "The absorption of a small sphere of it in water has no strong, clear peak between 0.5 and 5 eV, but rises to 48 μm² per μm³ by 5 eV. The sphere's plasmon needs ε₁ near −3.5 and a small ε₂.", "From 1.91 eV to 2.71 eV, ε₁ is negative for one polarisation and positive for another, and that is the widest of several such stretches. But to count as hyperbolic it has to be larger in size than ε₂ in both, and no such range is 0.05 eV wide. Within that stretch it comes nearest at 2.24 eV, where ε is 4.9 + 12i across c and −3.7 + 6.1i along c.", "The remaining notes are on the crystal's structure and ground state.", "The crystal lies 101 meV per atom above another structure of this formula, one built by analogy with a form of LaPt₂Ge₂, in space group P2_1/c."]}, "run_times": {"this_property": ["Our DFT code, r²SCAN single point with independent-particle optics (5 atoms, 600 k-points, 83 bands, k·p interpolation between the k-points): 56 s on 4 vCPUs (AMD EPYC)."]}}